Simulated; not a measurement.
{"formula": "BaCu4As2", "space_group": "R-3m", "property": "Raman spectrum", "method": {"name": "harmonic modes at Γ, from force constants by perturbation theory in r²SCAN", "program": "The DFT code, with our own scripts for the modes and their symmetries", "known_error": "In our tests on 8 metals, half of 23 measured Raman lines were met within 2.1%, but three were 13 to 15% off."}, "notes": ["Only a few kinds of bond are examined in naming a mode's motion, so it may also stretch others.", "The lines' areas aren't calculated.", "The k-points can move a metal's low modes far: in our tests a denser mesh raised one by half in one metal, and made a large imaginary one real in another.", "Wavevectors q are in the reciprocal axes of the conventional cell.", "The remaining notes are on the crystal's structure and ground state.", "A real form can lie above another if it is made at high pressure or temperature. DFT can also misrank two forms, as r²SCAN puts rutile above anatase, and hcp Co above bcc."], "caution": "Some of these results are doubtful; see the notes after them.", "structure": {"cell": {"a": 4.189, "c": 24.705}, "sites": [["Ba", "3a", 0, 0, 0], ["Cu", "6c", 0, 0, 0.1445], ["Cu", "6c", 0, 0, 0.4442], ["As", "6c", 0, 0, 0.2428]], "relaxed_in": "r²SCAN", "starting_structure": "a measured one from the Crystallography Open Database"}, "values": {"lines_allowed_by_symmetry": 6, "strongest_line_cm-1": null, "strongest_line_percent_of_area": null, "strongest_line_efficiency_1e-9_per_cm_per_sr": null, "total_efficiency_1e-9_per_cm_per_sr": null, "lines": [{"frequency_cm-1": 49, "symmetry": "Eg", "kinetic_energy_and_motion": "Cu 59%, As 41%"}, {"frequency_cm-1": 103, "symmetry": "A1g", "kinetic_energy_and_motion": "Cu 100%"}, {"frequency_cm-1": 113, "symmetry": "A1g", "kinetic_energy_and_motion": "Cu 79%, As 21%"}, {"frequency_cm-1": 135, "symmetry": "Eg", "kinetic_energy_and_motion": "Cu 69%, As 31%; stretches Cu–As"}, {"frequency_cm-1": 191, "symmetry": "Eg", "kinetic_energy_and_motion": "Cu 72%, As 28%; stretches Cu–As"}, {"frequency_cm-1": 201, "symmetry": "A1g", "kinetic_energy_and_motion": "As 79%, Cu 21%; stretches Cu–As"}], "optical_modes_by_where_symmetry_allows_them": {"Raman": "3A1g + 3Eg", "infrared": "3A2u + 3Eu"}}, "ground_state": {"method": "r²SCAN", "program": "dft", "energy_above_hull_meV_per_atom": 47, "magnetic_order": "none"}, "notes_on_the_results": {"notes": ["In r²SCAN the crystal has no gap, so any laser would be in resonance.", "Its harmonic spectrum, by frozen waves, has a mode of 45i cm⁻¹ at q = (1/2, 0, 1/2), so the crystal may distort at 0 K, and all of this is for the undistorted structure.", "The remaining notes are on the crystal's structure and ground state.", "Another structure of this formula, one from Alexandria in space group Cmmm, lies 29 meV per atom below the crystal."]}, "run_times": {"this_property": ["r²SCAN DFPT Γ-point phonons with their ground state (7 atoms, 722 k-points): 18 min on 16 vCPUs (AMD EPYC)."]}}